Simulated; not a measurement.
{"formula": "HfPdCu4", "space_group": "F-43m", "property": "electric field gradients and quadrupole couplings", "method": {"name": "r²SCAN", "program": "dft", "known_error": "In our tests on 74 crystals, 83 quadrupole couplings of various elements lay typically 10% from the measured ones, and within 25% four times in five, though small ones can be far off."}, "notes": ["The gradients are for atoms at rest. Vzz is the tensor's principal value of largest size. A coupling is the size of eQVzz/h, for the isotope's tabulated quadrupole moment Q (Stone, IAEA, INDC(NDS)-0833, 2021).", "Spin–orbit coupling is left out, which can move the gradients at and beside Hf. In our tests it moved some heavy elements' by next to nothing, and Bi's in Bi₂Se₃ by over half."], "values": {"sites": {"Hf": {"Vzz_1e21_V_per_m2": 0.0}, "Pd": {"Vzz_1e21_V_per_m2": 0.0}, "Cu": {"Vzz_1e21_V_per_m2": -2.68, "asymmetry": 0.0, "Vzz_axis": "along ⟨111⟩", "isotope": "63Cu", "quadrupole_coupling_size_MHz": 14.3, "highest_NQR_line_MHz": 7.14}}}, "structure": {"cell": {"a": 6.833}, "sites": [["Hf", "4a", 0, 0, 0], ["Pd", "4c", 0.25, 0.25, 0.25], ["Cu", "16e", 0.6245, 0.6245, 0.6245]], "relaxed_in": "r²SCAN", "starting_structure": "a calculated one from the Open Quantum Materials Database"}, "ground_state": {"method": "r²SCAN", "program": "dft", "energy_above_hull_meV_per_atom": 0, "magnetic_order": "none"}, "notes_on_the_results": {"notes": ["Among the atoms of Cu, Vzz lies along 4 different directions.", "By Löwdin's projections, Cu's d orbitals hold 9.73 electrons, and dxy + dx²−y² − (dxz + dyz)/2 − dz² is −0.02, with z along the axis of Vzz. These counts move charge from anions to cations, so they compare only between sites with like neighbours, and to about 0.03 electron. A positive imbalance makes Vzz more positive, but uneven p orbitals, which aren't counted, often outweigh it."]}, "run_times": {"this_property": ["r²SCAN single point with electric field gradients, 2 runs (6 atoms): 24 s (13×13×13 k-mesh) and 44 s (17×17×17 k-mesh) on 4 vCPUs (AMD EPYC).", "r²SCAN single point (6 atoms, 10×10×10 k-mesh): 18 s on 4 vCPUs (AMD EPYC).", "Together these used 5.7 vCPU-minutes."]}}